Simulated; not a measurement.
{"formula": "Cs2Ti6O13", "space_group": "C2/m", "property": "relaxed structure and formation energy", "method": {"name": "r²SCAN", "program": "dft", "known_error": "On oxides and halides in our tests, it missed measured formation enthalpies by 0.07 eV per atom and volumes by 1% on average. Its competing phases and elements may have used any of our builds. Put on one zero, their energies agreed within 0.13 meV per atom in nine of ten, but about one magnetic run in fifty ended in another state."}, "notes": ["A learned potential took the relaxation's first steps, and DFT finished it. No distortion of lower symmetry was looked for, except any that an order of spins or orbitals brings, so the crystal may be unstable against one.", "The hull is built from a list of measured and predicted phases of these elements, in the same method. Most of those were relaxed by a learned potential and then loosely by DFT, which in a few left the potential's cell as it was.", "In our tests the cohesive energies of 22 transition metals missed by 0.4 eV per atom on average, and a compound carries its elements' errors in proportion.", "A label such as Ti1 counts that element's sites, in the structure's order.", "The formation energy is relative to bcc Cs, ω-Ti (lower in r²SCAN than its usual form) and O₂ molecules.", "Our list of phases has no other structure of this formula, so none was compared.", "The gap in r²SCAN is typically 20 to 30% too narrow, by our tests."], "values": {"formation_energy_eV_per_atom": -3.159, "energy_above_hull_meV_per_atom": 3, "cohesive_energy_eV_per_atom": 6.32, "band_gap_eV": 2.98, "gap_is_direct": false, "least_direct_gap_eV": 3.21, "density_g_per_cm3": 4.47, "volume_Å3_per_atom": 13.46, "magnetic_order": "none", "dimensions_of_bonding": 3, "is_polar": false, "nearest_neighbours_Å": {"Ti–O": 1.75, "Cs–O": 2.86}, "neighbours": {"Cs": "8 O at 2.86 to 3.28 Å [1 more O at 3.44 Å]", "Ti1 and Ti2": "6 O at 1.80 to 2.24 Å [TiO₆ octahedron, uneven bonds, angles 78 to 109°]", "Ti3": "6 O (5 at 1.75 to 2.07 and 1 at 2.36 Å) [TiO₆ octahedron, uneven bonds, angles 74 to 109°]", "O1": "2 Ti at 1.90 Å (180° apart) and 4 Cs at 3.28 Å", "O2 and O3": "2 Ti at 1.80 to 1.93 Å (114° apart) and 2 Cs at 2.86 to 2.93 Å", "O4": "2 Ti at 1.75 and 2.03 Å (172° apart) and 2 Cs at 3.10 Å", "O5": "4 Ti (2 at 1.98, 1 at 2.18 and 1 at 2.24 Å)", "O6": "4 Ti (2 at 1.97, 1 at 2.08 and 1 at 2.36 Å)", "O7": "3 Ti (2 at 1.97 and 1 at 2.07 Å)"}, "shortest_distances_of_other_pairs_Å": {"Ti–Ti": 3.07, "Cs–Ti": 3.68, "Cs–Cs": 3.84}, "lowest_mixture_of_other_formulas": [{"formula": "Cs2Ti4O9", "space_group": "C2/m", "share_of_atoms": 0.714, "formation_energy_eV_per_atom": -3.097, "structure_is_from": "the Materials Project"}, {"formula": "TiO2", "space_group": "I4_1/amd", "share_of_atoms": 0.286, "formation_energy_eV_per_atom": -3.326, "structure_is_from": "the Materials Project"}], "energy_above_that_mixture_meV_per_atom": 3}, "structure": {"cell": {"a": 16.5, "b": 3.837, "c": 9.125, "beta": 101.89}, "sites": [["Cs", "4i", 0.4577, 0, 0.266], ["Ti", "4i", 0.1142, 0, 0.092], ["Ti", "4i", 0.1786, 0, 0.4363], ["Ti", "4i", 0.2362, 0, 0.7851], ["O", "2a", 0, 0, 0], ["O", "4i", 0.0883, 0, 0.2854], ["O", "4i", 0.1455, 0, 0.6129], ["O", "4i", 0.1723, 0, 0.9168], ["O", "4i", 0.2373, 0, 0.2354], ["O", "4i", 0.2963, 0, 0.5722], ["O", "4i", 0.3589, 0, 0.8956]], "relaxed_in": "r²SCAN", "before_relaxation": {"source": "a guess, made by putting other elements into another crystal's structure, and relaxing or resizing it with learned potentials", "space_group": "C2/m", "cell": {"a": 16.44, "b": 3.846, "c": 9.121, "beta": 101.88}, "sites": [["Cs", "4i", 0.4572, 0, 0.2646], ["Ti", "4i", 0.1142, 0, 0.0927], ["Ti", "4i", 0.1787, 0, 0.4368], ["Ti", "4i", 0.2365, 0, 0.7856], ["O", "2a", 0, 0, 0], ["O", "4i", 0.0882, 0, 0.2859], ["O", "4i", 0.1461, 0, 0.6142], ["O", "4i", 0.1726, 0, 0.9181], ["O", "4i", 0.2378, 0, 0.236], ["O", "4i", 0.2969, 0, 0.5715], ["O", "4i", 0.3595, 0, 0.8944]]}}, "notes_on_the_results": {"notes": ["Through its 6 O, Ti1 shares edges with 3 Ti, and corners with 4 Ti (Ti–O–Ti 155 to 180°). Through its 6 O, Ti2 shares edges with 6 Ti, and corners with 2 Ti (Ti–O–Ti 154°). Through its 6 O, Ti3 shares edges with 5 Ti, and corners with 3 Ti (Ti–O–Ti 150 to 172°). That count leaves out Cs.", "The TiO₂ in the mixture lies 14 meV per atom below its usual form, which is in space group P4_2/mnm (COD 9001681).", "The relaxed crystal is itself among the listed phases, one built by analogy with a form of Rb₂Ti₆O₁₃.", "No moments survive from a start with parallel spins.", "The band gap is indirect, from the zone-boundary point k = (0.5, 0.5, −0.5) to Γ. The least direct gap lies at the zone-boundary point k = (0.5, 0.5, −0.5). Here k is in the reciprocal axes of the conventional cell."]}, "run_times": {"relaxation_and_ground_state": ["The learned potential PET-MAD, first guess at the structure, which DFT may not use (21 atoms): 24 s on 4 vCPUs (Intel Xeon).", "r²SCAN single point (21 atoms, 36 k-points, spin-polarised): 14 s on 4 vCPUs (Intel Xeon).", "r²SCAN single point (21 atoms, 150 k-points): 18 s on 16 vCPUs (Intel Xeon).", "r²SCAN relaxation (21 atoms, 36 k-points, 6 steps): 10 s on 16 vCPUs (Intel Xeon).", "r²SCAN single point with band energies (21 atoms, 36 k-points, bands at 61 k-points): 15 s on 16 vCPUs (Intel Xeon).", "r²SCAN single point with band energies (21 atoms, 36 k-points, bands at 21 k-points): 13 s on 4 vCPUs (Intel Xeon).", "Together these used 15 vCPU-minutes."]}}